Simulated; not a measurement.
{"formula": "Sc2Cu3Al", "space_group": "P6_3/mmc", "property": "electric field gradients and quadrupole couplings", "method": {"name": "r²SCAN", "program": "dft", "known_error": "In our tests on 74 crystals, 83 quadrupole couplings of various elements lay typically 10% from the measured ones, and within 25% four times in five, though small ones can be far off."}, "notes": ["The gradients are for atoms at rest. Vzz is the tensor's principal value of largest size. A coupling is the size of eQVzz/h, for the isotope's tabulated quadrupole moment Q (Stone, IAEA, INDC(NDS)-0833, 2021)."], "caution": "Some of these results are doubtful; see the notes after them.", "structure": {"cell": {"a": 5.145, "c": 8.072}, "sites": [["Sc", "4f", "1/3", "2/3", 0.0558], ["Cu", "6h", 0.8298, 0.6596, 0.25], ["Al", "2a", 0, 0, 0]], "relaxed_in": "r²SCAN", "starting_structure": "a calculated one from the Alexandria database"}, "values": {"sites": {"Sc": {"Vzz_1e21_V_per_m2": 0.23, "asymmetry": 0.0, "isotope": "45Sc", "quadrupole_coupling_size_MHz": 1.24, "highest_NQR_line_MHz": 0.266}, "Cu": {"Vzz_1e21_V_per_m2": -1.31, "asymmetry": 0.87, "Vzz_axis": "at right angles to c", "isotope": "63Cu", "quadrupole_coupling_size_MHz": 6.97, "highest_NQR_line_MHz": 3.9}, "Al": {"Vzz_1e21_V_per_m2": 0.27, "asymmetry": 0.0, "isotope": "27Al", "quadrupole_coupling_size_MHz": 0.964, "highest_NQR_line_MHz": 0.289}}}, "ground_state": {"method": "r²SCAN", "program": "dft", "energy_above_hull_meV_per_atom": 2, "magnetic_order": "none"}, "notes_on_the_results": {"notes": ["By Löwdin's projections, Cu's d orbitals hold 9.70 electrons, and dxy + dx²−y² − (dxz + dyz)/2 − dz² is −0.02, with z along the axis of Vzz. These counts move charge from anions to cations, so they compare only between sites with like neighbours, and to about 0.03 electron. A positive imbalance makes Vzz more positive, but uneven p orbitals, which aren't counted, often outweigh it.", "At Sc and Al, a coarser mesh of k-points may change the gradient by up to a quarter, or by 0.04 × 10²¹ V/m² where it is small.", "Where the asymmetry is near 1, Vzz's sign and axis say little."]}, "run_times": {"this_property": ["r²SCAN single point with electric field gradients (12 atoms, 1,176 k-points): 10 s on 16 vCPUs (AMD EPYC).", "r²SCAN single point with electric field gradients (12 atoms, 600 k-points): 10 s on 4 vCPUs (AMD EPYC).", "r²SCAN single point (12 atoms, 600 k-points): 30 s on 4 vCPUs (AMD EPYC).", "Together these used 5.3 vCPU-minutes."]}}